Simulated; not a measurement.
{"formula": "AgBiSCl2", "space_group": "Cmcm", "property": "point defect", "of": {"defect": "Ag on Bi's site"}, "method": {"name": "HSE06 supercell at one k-point, with the atoms held where r²SCAN left them after a search in PBEsol, and corrected for its size", "program": "VASP 6.6.1, with our DFT code for the band gap and the permittivities, and pydefect 0.10.1 for the correction"}, "notes": ["Each charge's spin was chosen at a k-point that splits degenerate levels, and in PBEsol unless another came close there, so a higher one may be the true one. Only the nearest neighbours are listed, so longer bonds may be left out.", "The remaining notes are on the crystal's structure and ground state.", "r²SCAN puts Cu's and Ag's filled d levels too high, so such a compound's gap is typically 1 to 2 eV too narrow, and can close.", "With spin–orbit coupling a gap in r²SCAN is usually too narrow, so it needn't be nearer the real one than the gap without."], "caution": "Some of these results are doubtful; see the notes after them.", "values": {"host_band_gap_eV": 1.96, "stable_charges": [0, -1, -2], "further_charges_may_be_stable": true, "transition_levels": [{"charges": "0/-1", "above_valence_band_eV": 0.0, "below_conduction_band_eV": 1.96, "kind": "shallow acceptor"}, {"charges": "-1/-2", "above_valence_band_eV": 0.03, "below_conduction_band_eV": 1.93, "kind": "shallow acceptor"}]}, "structure": {"cell": {"a": 4.022, "b": 13.846, "c": 8.741}, "sites": [["Ag", "4a", 0, 0, 0], ["Bi", "4c", 0, 0.2911, 0.25], ["S", "4c", 0, 0.9186, 0.25], ["Cl", "8f", 0, 0.3427, 0.5614]], "relaxed_in": "r²SCAN", "starting_structure": "a measured one from the Crystallography Open Database"}, "ground_state": {"method": "r²SCAN", "program": "our DFT code", "energy_above_hull_meV_per_atom": 0, "magnetic_order": "none"}, "notes_on_the_results": {"notes": ["Charges from 0 to −4 were calculated, in a supercell of 50 atoms whose images lie 11.3 Å apart. There, at one mean-value k-point, away from Γ, VASP relaxed 16 defect structures with PBEsol, and then, with r²SCAN, the best at each charge that the defect held. A relaxation stops, often at its first step in the second functional, once it is predicted to gain under 4 meV more in the first or 8 meV in the second, and that gain is counted. One that runs out of steps may have up to 50 meV left. The size correction (after Kumagai and Oba) uses a static permittivity taken as 14 to 166 by axis. In our DFT code's perturbation theory with r²SCAN a polar vibration is too near zero in frequency to fix the permittivity, and that vibration is taken as real and very soft.", "VASP then ran HSE06 on two of the defect's structures and on the perfect cell, with the atoms held. Those are the states that were stable in r²SCAN or might become so, with any other spin that lay lowest in PBEsol but that neither of the two could hold, and the hybrid hasn't tested any other charge. The valence-band top is the perfect cell's highest level, moved by r²SCAN's step from its k-point to the true top, and the gap of 2.0 eV is HSE06's by our DFT code. These values leave out spin–orbit coupling, which narrows the ground state's gap by 0.39 eV.", "As the Fermi level rises through the gap, the defect's charge goes from 0 to −1, then −2. (0/−1) is shallow: no deeper state of its hole was found, and a hydrogen-like model with a calculated band mass of 0.92 free-electron masses binds it by under 0.01 eV. (−1/−2) is shallow: no deeper state of its hole was found, and a hydrogen-like model with a calculated band mass of 0.92 free-electron masses binds it by roughly 0.027 eV. No positive state was found to be stable in the gap.", "Counting from the valence-band top, the study from r²SCAN's energies, in the same gap, has (0/−1) shallow, under 0.01 eV from the valence-band top by a hydrogen-like model; (−1/−2) shallow, about 0.027 eV from the valence-band top by a hydrogen-like model.", "At a charge of −2, it has 2 S at 2.42 Å and 2 Cl at 2.95 to 2.98 Å, where Bi had 2 S at 2.68 Å and 6 Cl at 2.81 to 3.19 Å (of which 4 Cl are now 4.15 to 4.19 Å away), and lies 1.3 Å off the site.", "In HSE06 some of the charge is in a band at a charge of −1, so that state is left out.", "At a charge of −4 at least one starting structure didn't settle, or rearranged the whole cell, and is left out. Where Ag has a partly filled d or f shell, its levels are less sure, since its structures and spins come from semilocal functionals, and a hybrid too can misplace such a shell. No run was made at a positive charge, since the search stops where PBEsol shows no level of the defect's own for more holes, so such a state isn't ruled out.", "These further numbers aren't settled. A state at a charge of −1 isn't counted, since some of the charge is in a band. If it is counted, then by HSE06's own states, at −1 and −2, (−1/−2) lies 0.02 eV above the valence-band top. The energy of so spread a hole depends on the cell. At its one k-point, the perfect crystal's highest filled level lies 0.09 eV below the valence-band top, and the hole gains up to 0.11 eV by exchange with itself.", "A shallow level's depth isn't the hybrid's own, since the model takes its mass and permittivity from the study in r²SCAN. In the study in r²SCAN, one hole traps itself in the perfect crystal by perhaps 0.19 eV, which is more than a shallow level here binds it. So it may trap itself beside the defect too, and that level be deeper."], "on_the_method": {"known_error": "This sort of defect wasn't checked systematically, but donors' levels deeper than 0.1 eV were 0.3 eV from measured ones on average, and anion vacancies' 0.5 eV."}}, "run_times": {"this_property": ["Our DFT code, r²SCAN single point, 2 runs (10 atoms): 8 s (40 k-points) and 18 s (162 k-points) on 4 vCPUs (AMD EPYC).", "Our DFT code, HSE06 single point with band energies (10 atoms, 81 k-points, bands at 2 k-points): 68 s on 16 vCPUs (AMD EPYC).", "Our DFT code, r²SCAN single point with band energies (10 atoms, 96 k-points, bands at 4 k-points): 12 s on 4 vCPUs (Intel Xeon).", "Our DFT code, r²SCAN DFPT Γ-point phonons, permittivity and Born charges with their ground state (10 atoms, 120 k-points, further k-points of its own for the field's response): 61 s on 16 vCPUs (AMD EPYC).", "Our DFT code, r²SCAN DFPT Γ-point phonons with their ground state (10 atoms, 400 k-points): 73 s on 16 vCPUs (AMD EPYC).", "pydefect, finite-size charge corrections, 18 runs: 2 to 3 s each on 4 vCPUs, summing to 45 s.", "Its runs, timed or not, include those on the perfect crystal, and the semilocal search for the defect's structures."]}}